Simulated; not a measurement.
{"molecule": "MeOH", "what": "The cross section and rate for the ionisation of methanol by electrons, with its polarisability, in the gas", "formula": "CH4O", "smiles": "CO", "about": "Each species is calculated as one molecule in vacuum, in its lowest form found. Molecules are chosen to fill series, and some have never been made.", "series": ["The ions of the hydroxyl compounds ROH, in the gas"], "method": {"structure": "The lowest form found of the neutral, a singlet, from starts that the learned potential OrbMol-v2 proposed. It was relaxed in ωB97X-D3(BJ), in PySCF.", "cross_section": "The binary-encounter-Bethe (BEB) model of Kim and Rudd (Phys. Rev. A 50, 3954), a formula with no fitted constant, on the binding and kinetic energies of Hartree–Fock orbitals from PySCF 2.15.1. Those are in def2-TZVP. The level with the largest share (99%) of the orbital that ωB97X-D3(BJ)'s ion lacks is moved to ωB97M-V's vertical ionisation energy, as is any that lies above that, and the others keep Hartree–Fock's energies, which are often too deep. The rates depend strongly on those levels, so they're rougher than the peak. It's the total over all the ions that a collision gives, but leaves out excitation followed by autoionisation. Orbitals of like energies are listed together.", "on_G₀W₀'s_levels": "The same sum, on ωB97X-D3(BJ)'s orbitals in that basis, with their binding energies from PySCF's G₀W₀ (density-fitted, by analytic continuation), and with no level moved. Each estimates a band of the photoelectron spectrum, without spin–orbit coupling, though beyond about 20 eV a real band often breaks up into satellites. Levels that DFT puts deeper than 40 eV only keep DFT's energies, and are marked so. A level's make-up is Löwdin's, in the free atoms' orbitals.", "dipole_and_polarisability": "ωB97M-V without its VV10 term, in PySCF, with all electrons in x2c-TZVPPall and diffuse functions. The polarisability is the electronic part alone, from the dipole in small static fields."}, "checks_against_measurements": ["On 13 measured peak cross sections of main-group molecules (etchants, CO2 and halides of Si, Ga, Ge and Sn), BEB on Hartree–Fock's levels is off by a mean of 1.54 Å² (20.6%), and it misses the limits that were set beforehand (20% in values, 50% in their differences, and 85% of those with the right sign). Its mean signed error is -9.8%, and its largest is 3.71 Å². Its differences between related molecules are 38% off, and 10 of the 11 that are clearly not zero have the right sign. On those 13, BEB on G₀W₀'s levels is off by 22.7%, and misses the limits too. On 7 more (alcohols, oxides of nitrogen and C2H2), which are too few to judge, the two are off by 12.5% and 20.6%, or 16.1% and 19.5% with a rough value for SiMe4.", "The rates, and the cross sections away from the peak, aren't checked.", "On 240 measured photoelectron bands up to 20 eV, of 50 small closed-shell molecules with no metal (matched in order), G₀W₀ is off by a mean of 0.24 eV (1.6%) and at most 1.0 eV, which passes the limit of 3% that was set beforehand. On 58 measured first bands of closed shells, many with heavy atoms, G₀W₀ is off by a mean of 0.15 eV (1.3%) and at most 0.5 eV, which passes the limit of 3% that was set beforehand. Radicals' aren't checked.", "On 16 measured polarisabilities (of hydrides, halides, three metallocenes and OsO4), ωB97M-V is off by a mean of 0.31 Å³ (3.6%), which passes the limit of 6% that was set beforehand, as do its trends. Its mean signed error is -2.2%, and its largest is 0.93 Å³. Its differences between related molecules are 11% off, and 23 of the 23 that are clearly not zero have the right sign."], "vertical_ionisation_energy_eV": {"ωB97M-V": 10.93, "PBE0-D3(BJ)": 10.82, "r²SCAN-D4": 10.71, "B2GP-PLYP-D3(BJ)": 11.04, "CCSD(T)": 11.09}, "Hartree–Fock_orbitals_[binding_eV,kinetic_eV,electrons]": [[12.2, 53.9, 2, "moved to the ionisation energy"], [13.7, 45.6, 2], [16.1, 44.5, 2], [16.8, 35.3, 2], [18.8, 44.1, 2], [25.1, 41.0, 2], [36.9, 69.2, 2], [306.7, 436.0, 2], [559.3, 794.4, 2]], "BEB_cross_section_Å²": {"12 eV": 0.0817, "15 eV": 0.385, "20 eV": 1.23, "30 eV": 2.79, "50 eV": 4.28, "70 eV": 4.73, "100 eV": 4.77, "200 eV": 3.97, "500 eV": 2.41, "1000 eV": 1.48}, "its_peak": {"eV": 86, "Å²": 4.81}, "BEB_rate_coefficient_for_Maxwellian_electrons_m³_per_s": {"kT = 2 eV": {"value": 5.8e-17, "with_the_methods'_highest_and_lowest_ionisation_energies": [5.4e-17, 6.5e-17]}, "kT = 3 eV": {"value": 5.7e-16, "with_the_methods'_highest_and_lowest_ionisation_energies": [5.5e-16, 6.1e-16]}, "kT = 5 eV": {"value": 4.5e-15, "with_the_methods'_highest_and_lowest_ionisation_energies": [4.3e-15, 4.6e-15]}, "kT = 10 eV": {"value": 2.7e-14, "with_the_methods'_highest_and_lowest_ionisation_energies": [2.7e-14, 2.8e-14]}}, "on_G₀W₀'s_levels": {"G₀W₀_levels_[binding_eV,kinetic_eV,electrons,make-up]": [[11.2, 57.8, 2, "77% O 2p"], [12.9, 51.0, 2, "50% O 2p, 23% H 1s"], [15.3, 42.0, 2, "40% C 2p, 36% O 2p"], [15.8, 32.3, 2, "50% C 2p, 26% H 1s"], [17.8, 44.5, 2, "46% O 2p, 26% C 2p"], [22.9, 42.5, 2, "39% C 2s, 35% H 1s"], [32.1, 69.3, 2, "64% O 2s"], [280.6, 435.6, 2, "99% C 1s", "DFT's"], [522.8, 793.8, 2, "100% O 1s", "DFT's"]], "BEB_cross_section_Å²": {"12 eV": 0.0574, "15 eV": 0.387, "20 eV": 1.38, "30 eV": 3.05, "50 eV": 4.62, "70 eV": 5.08, "100 eV": 5.1, "200 eV": 4.22, "500 eV": 2.56, "1000 eV": 1.57}, "its_peak": {"eV": 84, "Å²": 5.14}, "BEB_rate_coefficient_for_Maxwellian_electrons_m³_per_s": {"kT = 2 eV": 5.8e-17, "kT = 3 eV": 6e-16, "kT = 5 eV": 4.8e-15, "kT = 10 eV": 3e-14}, "agreement": "Its first level, at 11.16 eV, is 2% above ωB97M-V's vertical ionisation energy. Its peak is 7% above that on Hartree–Fock's levels, and its rate at kT = 3 eV is 5% above theirs."}, "in_ωB97M-V": {"dipole_moment_D": 1.68, "mean_polarisability_Å³": 3.15}, "atoms_in_ωB97X-D3(BJ)_Å": "C 0.000 0.000 0.000; O 1.333 -0.328 -0.356; H -0.267 -0.383 0.993; H -0.178 1.082 -0.023; H -0.651 -0.472 -0.737; H 1.926 0.078 0.281", "run_times": ["ωB97X-D3(BJ) relaxations of a neutral species, with its vibrations, and its single points in four functionals and with spin–orbit coupling, and its ions at that structure, its Hartree–Fock orbitals and its dipole in small fields, in PySCF (6 atoms): 46 s on 4 vCPUs (AMD EPYC).", "ωB97X-D3(BJ) single points of a neutral and its cation, with the neutral's Hartree–Fock orbitals and G0W0 levels, in PySCF (6 atoms): 12 s on 4 vCPUs (AMD EPYC)."]}